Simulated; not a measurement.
{"formula": "C10H15N5O4", "space_group": "P2_1", "property": "electric field gradients and quadrupole couplings", "method": {"name": "r²SCAN+rVV10", "program": "dft", "known_error": "In our tests on 74 crystals, 83 quadrupole couplings of various elements lay typically 10% from the measured ones, and within 25% four times in five, though small ones can be far off."}, "notes": ["The gradients are for atoms at rest. Vzz is the tensor's principal value of largest size. A coupling is the size of eQVzz/h, for the isotope's tabulated quadrupole moment Q (Stone, IAEA, INDC(NDS)-0833, 2021). A site's number counts its element's sites in the structure's order.", "Our tests had no ²H, and no ¹⁴N in a molecule. Where water or a CH₃, NH₃ or NH₄ group turns, a measured coupling is an average, and can be far smaller.", "The remaining notes are on the crystal's structure and ground state.", "In a crystal of molecules, the gap in r²SCAN+rVV10 was typically 35 to 45% narrower than by G₀W₀ in our tests."], "caution": "Some of these results are doubtful; see the notes after them.", "values": {"sites": {"C1": {"Vzz_1e21_V_per_m2": 1.2, "asymmetry": 0.78}, "C2": {"Vzz_1e21_V_per_m2": -2.54, "asymmetry": 0.12}, "C3": {"Vzz_1e21_V_per_m2": -2.08, "asymmetry": 0.11}, "C4": {"Vzz_1e21_V_per_m2": 3.47, "asymmetry": 0.2}, "C5": {"Vzz_1e21_V_per_m2": 3.27, "asymmetry": 0.29}, "C6": {"Vzz_1e21_V_per_m2": -1.2, "asymmetry": 0.49}, "C7": {"Vzz_1e21_V_per_m2": -3.68, "asymmetry": 0.75}, "C8": {"Vzz_1e21_V_per_m2": 2.82, "asymmetry": 0.81}, "C9": {"Vzz_1e21_V_per_m2": 4.21, "asymmetry": 0.03}, "C10": {"Vzz_1e21_V_per_m2": 2.85, "asymmetry": 0.42}, "H1": {"Vzz_1e21_V_per_m2": 2.74, "asymmetry": 0.03, "isotope": "2H", "quadrupole_coupling_size_MHz": 0.189, "highest_NQR_line_MHz": 0.143}, "H2": {"Vzz_1e21_V_per_m2": 2.58, "asymmetry": 0.06, "isotope": "2H", "quadrupole_coupling_size_MHz": 0.178, "highest_NQR_line_MHz": 0.137}, "H3": {"Vzz_1e21_V_per_m2": 2.59, "asymmetry": 0.07, "isotope": "2H", "quadrupole_coupling_size_MHz": 0.179, "highest_NQR_line_MHz": 0.138}, "H4": {"Vzz_1e21_V_per_m2": 2.61, "asymmetry": 0.07, "isotope": "2H", "quadrupole_coupling_size_MHz": 0.18, "highest_NQR_line_MHz": 0.139}, "H5": {"Vzz_1e21_V_per_m2": 2.88, "asymmetry": 0.08, "isotope": "2H", "quadrupole_coupling_size_MHz": 0.199, "highest_NQR_line_MHz": 0.153}, "H6": {"Vzz_1e21_V_per_m2": 2.6, "asymmetry": 0.2, "isotope": "2H", "quadrupole_coupling_size_MHz": 0.18, "highest_NQR_line_MHz": 0.144}, "H7": {"Vzz_1e21_V_per_m2": 2.68, "asymmetry": 0.03, "isotope": "2H", "quadrupole_coupling_size_MHz": 0.185, "highest_NQR_line_MHz": 0.14}, "H8": {"Vzz_1e21_V_per_m2": 2.77, "asymmetry": 0.1, "isotope": "2H", "quadrupole_coupling_size_MHz": 0.191, "highest_NQR_line_MHz": 0.148}, "H9": {"Vzz_1e21_V_per_m2": 3.01, "asymmetry": 0.18, "isotope": "2H", "quadrupole_coupling_size_MHz": 0.208, "highest_NQR_line_MHz": 0.165}, "H10": {"Vzz_1e21_V_per_m2": 2.55, "asymmetry": 0.05, "isotope": "2H", "quadrupole_coupling_size_MHz": 0.177, "highest_NQR_line_MHz": 0.135}, "H11": {"Vzz_1e21_V_per_m2": 2.59, "asymmetry": 0.21, "isotope": "2H", "quadrupole_coupling_size_MHz": 0.179, "highest_NQR_line_MHz": 0.143}, "H12": {"Vzz_1e21_V_per_m2": 3.13, "asymmetry": 0.14, "isotope": "2H", "quadrupole_coupling_size_MHz": 0.216, "highest_NQR_line_MHz": 0.17}, "H13": {"Vzz_1e21_V_per_m2": 2.65, "asymmetry": 0.06, "isotope": "2H", "quadrupole_coupling_size_MHz": 0.183, "highest_NQR_line_MHz": 0.14}, "H14": {"Vzz_1e21_V_per_m2": 3.38, "asymmetry": 0.14, "isotope": "2H", "quadrupole_coupling_size_MHz": 0.233, "highest_NQR_line_MHz": 0.183}, "H15": {"Vzz_1e21_V_per_m2": 2.76, "asymmetry": 0.2, "isotope": "2H", "quadrupole_coupling_size_MHz": 0.191, "highest_NQR_line_MHz": 0.153}, "O1": {"Vzz_1e21_V_per_m2": 15.8, "asymmetry": 0.93, "isotope": "17O", "quadrupole_coupling_size_MHz": 9.76, "highest_NQR_line_MHz": 2.61}, "O2": {"Vzz_1e21_V_per_m2": -15.7, "asymmetry": 1.0, "isotope": "17O", "quadrupole_coupling_size_MHz": 9.69, "highest_NQR_line_MHz": 2.56}, "O3": {"Vzz_1e21_V_per_m2": 18.5, "asymmetry": 0.96, "isotope": "17O", "quadrupole_coupling_size_MHz": 11.5, "highest_NQR_line_MHz": 3.06}, "O4": {"Vzz_1e21_V_per_m2": -13.0, "asymmetry": 0.78, "isotope": "17O", "quadrupole_coupling_size_MHz": 8.04, "highest_NQR_line_MHz": 2.2}, "N1": {"Vzz_1e21_V_per_m2": -6.07, "asymmetry": 0.54, "Vzz_axis": "at 54° to its shortest bond (to C)", "isotope": "14N", "quadrupole_coupling_size_MHz": 3.0, "highest_NQR_line_MHz": 2.65}, "N2": {"Vzz_1e21_V_per_m2": -5.99, "asymmetry": 0.09, "Vzz_axis": "at 86° to its shortest bond (to C)", "isotope": "14N", "quadrupole_coupling_size_MHz": 2.96, "highest_NQR_line_MHz": 2.28}, "N3": {"Vzz_1e21_V_per_m2": -7.17, "asymmetry": 0.25, "Vzz_axis": "at 51° to its shortest bond (to C)", "isotope": "14N", "quadrupole_coupling_size_MHz": 3.54, "highest_NQR_line_MHz": 2.87}, "N4": {"Vzz_1e21_V_per_m2": -7.36, "asymmetry": 0.35, "Vzz_axis": "at 58° to its shortest bond (to C)", "isotope": "14N", "quadrupole_coupling_size_MHz": 3.64, "highest_NQR_line_MHz": 3.04}, "N5": {"Vzz_1e21_V_per_m2": -5.89, "asymmetry": 0.53, "Vzz_axis": "at 90° to the line to its nearest atom, an H", "isotope": "14N", "quadrupole_coupling_size_MHz": 2.91, "highest_NQR_line_MHz": 2.57}}}, "structure": {"cell": {"a": 4.603, "b": 7.717, "c": 15.845, "beta": 97.08}, "sites": [["C", "2a", 0.0157, 0, 0.1476], ["C", "2a", 0.0587, 0.1616, 0.3548], ["C", "2a", 0.0557, 0.3887, 0.6695], ["C", "2a", 0.0773, 0.4063, 0.1556], ["C", "2a", 0.137, 0.1144, 0.0825], ["C", "2a", 0.1906, 0.4538, 0.6022], ["C", "2a", 0.2449, 0.0182, 0.2257], ["C", "2a", 0.2575, 0.1301, 0.6608], ["C", "2a", 0.2809, 0.2597, 0.1385], ["C", "2a", 0.374, 0.3383, 0.5641], ["H", "2a", 0.0183, 0.3665, 0.8737], ["H", "2a", 0.0282, 0.9568, 0.9054], ["H", "2a", 0.0336, 0.6635, 0.9661], ["H", "2a", 0.0947, 0.8586, 0.8081], ["H", "2a", 0.1635, 0.2848, 0.347], ["H", "2a", 0.1186, 0.6116, 0.2334], ["H", "2a", 0.1935, 0.5506, 0.8378], ["H", "2a", 0.2906, -0.0026, 0.6828], ["H", "2a", 0.3461, 0.7861, 0.5222], ["H", "2a", 0.4013, 0.9105, 0.2327], ["H", "2a", 0.4074, 0.084, -0.0049], ["H", "2a", 0.4327, 0.6442, 0.1317], ["H", "2a", 0.4686, 0.3136, 0.1112], ["H", "2a", 0.4582, 0.81, 0.0735], ["H", "2a", 0.5104, 0.4967, 0.4709], ["O", "2a", 0.2463, 0.5364, 0.2021], ["O", "2a", 0.349, 0.0179, 0.0445], ["O", "2a", 0.3978, 0.1743, 0.2169], ["O", "2a", 0.4641, 0.1934, 0.9137], ["N", "2a", 0.0807, 0.2276, 0.7017], ["N", "2a", 0.1036, 0.0233, 0.3038], ["N", "2a", 0.1154, 0.6249, 0.5877], ["N", "2a", 0.4021, 0.1761, 0.5969], ["N", "2a", 0.4799, 0.8771, 0.5003]], "relaxed_in": "r²SCAN+rVV10", "starting_structure": "a measured one from the Crystallography Open Database"}, "ground_state": {"method": "r²SCAN+rVV10", "program": "dft", "energy_above_hull_meV_per_atom": 190, "magnetic_order": "none"}, "notes_on_the_results": {"notes": ["By Löwdin's projections, N1's p orbital along the axis of Vzz holds 1.53 electrons, and the two across it 1.22 each on average; N3's p orbital along the axis of Vzz holds 1.55 electrons, and the two across it 1.18 each on average; N4's p orbital along the axis of Vzz holds 1.57 electrons, and the two across it 1.21 each on average. These counts move charge from anions to cations, so they compare only between sites with like neighbours, and to about 0.03 electron. In our tests such counts followed large changes of a gradient, but not always those of about 10%.", "Where the asymmetry is near 1, Vzz's sign and axis say little."]}, "run_times": {"this_property": ["r²SCAN+rVV10 single point with electric field gradients (68 atoms, 72 k-points): 32 s on 16 vCPUs (AMD EPYC).", "r²SCAN+rVV10 single point (68 atoms, 72 k-points): 50 s on 16 vCPUs (AMD EPYC).", "Together these used 22 vCPU-minutes."]}}